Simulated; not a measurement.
{"formula": "ScNi2Al5", "space_group": "I4/mmm", "property": "orbital make-up of the electronic states", "method": {"name": "r²SCAN, with Löwdin's projections of the states", "program": "our DFT code", "known_error": "In our tests on 61 crystals, our DFT code and VASP agreed within 0.05 eV on a centre and 1 point on a share nine times in ten, but another choice of orbitals often changes a share by 10 to 60% of itself, and typically moves a centre by 0.1 eV, or by 0.3 for an early metal's d and 0.7 for a metal's p."}, "notes": ["Our DFT code projects the states on free atoms' orbitals, made orthogonal by Löwdin's method, and our own script averages over energy, so counts and shares are approximate.", "A shell's centre is the mean energy of the middle 80% of its filled states, over all its element's atoms, and its marks are the means around their 10% and 90% points. Its count includes its share of the bonds, so a formally empty shell has one too.", "Energies are from the Fermi level, and states are counted down to −12 eV, or −17 for Sc 3d and Al 3p. A shell may have gaps between its marks, so its centre is a mean and needn't be a level. Weight in a distant band can pull a mark far out, and the centre too.", "Densities of states are of both spins, and are converged to about 5%, except beside narrow peaks and in dips. Those at the Fermi level are averaged over about 0.1 eV, so beside a steep edge they take in its tail.", "The rest of the states lies in shells that aren't named, such as most elements' outer s, or in no orbital, as between the atoms. Most metals' empty p shells aren't projected on, so their neighbours' counts and shares take in part of that weight.", "The d shell of Sc is wide enough to take in part of the neighbours' states, so its weight in the filled states and at the Fermi level can be too high."], "structure": {"cell": {"a": 3.989, "c": 14.583}, "sites": [["Sc", "2a", 0, 0, 0], ["Ni", "4e", 0, 0, 0.2393], ["Al", "2b", 0, 0, 0.5], ["Al", "8g", 0, 0.5, 0.148]], "relaxed_in": "r²SCAN", "starting_structure": "a calculated one from the Alexandria database"}, "values": {"filled_shells": {"Sc 3d": {"electrons_per_atom": 2.2, "centre_eV": -1.79, "lower_mark_eV": -5.1, "upper_mark_eV": -0.3}, "Ni 3d": {"electrons_per_atom": 8.9, "centre_eV": -2.4, "lower_mark_eV": -3.9, "upper_mark_eV": -1.1}, "Al 3p": {"electrons_per_atom": 2.3, "centre_eV": -3.8, "lower_mark_eV": -7.8, "upper_mark_eV": -0.9}}, "states_at_the_fermi_level_per_eV_per_atom": 0.37, "mean_states_per_eV_per_atom_in_ranges_from_the_fermi_level": {"−1.5 to 0 eV": 0.55, "−0.3 to 0 eV": 0.4, "0 to 0.3 eV": 0.35, "0 to 1.5 eV": 0.27}, "shares_at_the_fermi_level_percent": {"Al 3p": 36, "Ni 3d": 29, "Sc 3d": 22, "the rest": 13}, "states_at_the_fermi_level_per_eV_per_atom_of_its_element": {"Sc 3d": 0.64, "Ni 3d": 0.43, "Al 3p": 0.21}}, "ground_state": {"method": "r²SCAN", "program": "our DFT code", "energy_above_hull_meV_per_atom": 33, "magnetic_order": "none"}, "notes_on_the_results": {"notes": ["Within 1.5 eV of the Fermi level the density of states, per eV and atom and averaged over about 0.1 eV, is highest (0.68) at −0.90 eV. Within 1.5 eV of the Fermi level it is lowest (0.20) at +0.85 eV."]}, "run_times": {"this_property": ["Our DFT code, r²SCAN single point with density of states (8 atoms, 9×9×9 k-mesh, 17×17×17 k-mesh for the density of states): 13 s on 16 vCPUs (AMD EPYC)."]}}